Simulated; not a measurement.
{"formula": "NbFeSb", "space_group": "F-43m", "property": "cell", "units": {"volume": "Å³ per atom", "a": "Å"}, "notes": ["A calculated cell leaves out zero-point and thermal expansion, unless its method names them.", "The starting structure is a calculated one from the Materials Project, with 3 atoms in the primitive cell.", "The ground states with a U are in PBE+U (U = 3.5 eV on Fe).", "Each ground state has the lowest of a few collinear magnetic orders, which needn't be the real crystal's.", "A method without structure_from relaxed the crystal itself. Its time sums all of its runs on this crystal, with any search of magnetic orders. A method with structure_from starts from that ground state, whose runs its time leaves out, and so does one with relaxed_again_from, which then relaxes the crystal by its own method. Runs on elements and free atoms, which many crystals share, are mostly left out too. Machines differ, so like runs' times can differ severalfold. K-points are counted before symmetry."], "calculated": {"the local density approximation": [{"method": "LDA", "program": "our DFT code", "values": {"volume": 16.65, "a": 5.846}, "magnetic_order": "none", "vCPU_hours": 0.032, "longest_run": "Our DFT code, LDA single point with band energies (3 atoms, 432 k-points, bands at 98 k-points): 6 s on 4 vCPUs (Intel Xeon)"}], "GGAs": [{"method": "AM05", "program": "VASP 6.6.1", "values": {"volume": 16.94, "a": 5.879}, "magnetic_order": "none"}, {"method": "BLYP", "program": "our DFT code", "values": {"volume": 18.44, "a": 6.048}, "magnetic_order": "none", "vCPU_hours": 0.036, "longest_run": "Our DFT code, BLYP single point (3 atoms, 6×6×6 k-mesh, spin-polarised): 6 s on 4 vCPUs (Intel Xeon)"}, {"method": "PBE", "program": "our DFT code", "values": {"volume": 17.62, "a": 5.958}, "magnetic_order": "none", "vCPU_hours": 0.036, "longest_run": "Our DFT code, PBE single point with band energies (3 atoms, 432 k-points, bands at 98 k-points): 7 s on 4 vCPUs (Intel Xeon)"}, {"method": "PBEsol", "program": "our DFT code", "values": {"volume": 17.02, "a": 5.889}, "magnetic_order": "none", "vCPU_hours": 0.033, "longest_run": "Our DFT code, PBEsol single point with band energies (3 atoms, 432 k-points, bands at 98 k-points): 6 s on 4 vCPUs (AMD EPYC)"}, {"method": "revPBE", "program": "our DFT code", "values": {"volume": 17.86, "a": 5.984}, "magnetic_order": "none", "vCPU_hours": 0.036, "longest_run": "Our DFT code, revPBE single point (3 atoms, 6×6×6 k-mesh, spin-polarised): 6 s on 4 vCPUs (Intel Xeon)"}, {"method": "RPBE", "program": "our DFT code", "values": {"volume": 17.95, "a": 5.994}, "magnetic_order": "none", "vCPU_hours": 0.033, "longest_run": "Our DFT code, RPBE relaxation (3 atoms, 7×7×7 k-mesh, 5 steps): 6 s on 4 vCPUs (AMD EPYC)"}, {"method": "PBEsol, at 300 K with vibrations, on the crystal relaxed again in that", "program": "Our DFT code; the learned potential PET-OMAD; the learned potential PET-MAD; the learned potential PET-OMat", "relaxed_again_from": "r²SCAN", "calculation": "quasi-harmonic phonons", "notes": ["Learned potentials only chose its wavevectors and screened its stability."], "values": {"volume": 17.14}, "details": {"volume": "and 17.02 without them"}, "vCPU_hours": 1.9, "longest_run": "Our DFT code, PBEsol single point (12 atoms, 300 k-points): 71 s on 16 vCPUs (Intel Xeon)"}], "GGAs with dispersion forces": [{"method": "BEEF-vdW", "program": "VASP 6.6.1", "values": {"volume": 17.77, "a": 5.975}, "magnetic_order": "none"}, {"method": "optB86b-vdW", "program": "VASP 6.6.1", "values": {"volume": 17.31, "a": 5.922}, "magnetic_order": "none"}, {"method": "optB88-vdW", "program": "VASP 6.6.1", "values": {"volume": 17.61, "a": 5.956}, "magnetic_order": "none"}, {"method": "PBE+D3", "program": "our DFT code", "values": {"volume": 17.08, "a": 5.896}, "magnetic_order": "none", "vCPU_hours": 0.034, "longest_run": "Our DFT code, PBE+D3 relaxation (3 atoms, 7×7×7 k-mesh, 5 steps): 7 s on 4 vCPUs (Intel Xeon)"}, {"method": "rev-vdW-DF2", "program": "VASP 6.6.1", "values": {"volume": 17.38, "a": 5.93}, "magnetic_order": "none"}, {"method": "revPBE+D3", "program": "our DFT code", "values": {"volume": 16.82, "a": 5.866}, "magnetic_order": "none", "vCPU_hours": 0.033, "longest_run": "Our DFT code, revPBE+D3 single point (3 atoms, 6×6×6 k-mesh, spin-polarised): 6 s on 4 vCPUs (Intel Xeon)"}, {"method": "rVV10", "program": "VASP 6.6.1", "values": {"volume": 18.04, "a": 6.005}, "magnetic_order": "none"}, {"method": "vdW-DF-cx", "program": "VASP 6.6.1", "values": {"volume": 17.11, "a": 5.9}, "magnetic_order": "none"}, {"method": "vdW-DF2", "program": "VASP 6.6.1", "values": {"volume": 18.96, "a": 6.105}, "magnetic_order": "none"}, {"method": "vdW-DF3-opt2", "program": "VASP 6.6.1", "values": {"volume": 17.31, "a": 5.922}, "magnetic_order": "none"}], "meta-GGAs": [{"method": "LAK", "program": "VASP 6.6.1", "values": {"volume": 18.02, "a": 6.002}, "magnetic_order": "none"}, {"method": "MS2", "program": "VASP 6.6.1", "values": {"volume": 17.05, "a": 5.893}, "magnetic_order": "none"}, {"method": "OFR2", "program": "VASP 6.6.1", "values": {"volume": 17.18, "a": 5.908}, "magnetic_order": "none"}, {"method": "revTPSS", "program": "VASP 6.6.1", "values": {"volume": 17.03, "a": 5.891}, "magnetic_order": "none"}, {"method": "r²SCAN", "program": "our DFT code", "values": {"volume": 17.33, "a": 5.925}, "magnetic_order": "none", "vCPU_hours": 0.043, "longest_run": "Our DFT code, r²SCAN single point (3 atoms, 6×6×6 k-mesh, spin-polarised): 7 s on 4 vCPUs (AMD EPYC)"}, {"method": "r²SCAN", "program": "VASP 6.6.1", "values": {"volume": 17.33, "a": 5.924}, "magnetic_order": "none"}, {"method": "r²SCAN+D3", "program": "our DFT code", "values": {"volume": 17.09, "a": 5.897}, "magnetic_order": "none", "vCPU_hours": 0.037, "longest_run": "Our DFT code, r²SCAN+D3 relaxation (3 atoms, 7×7×7 k-mesh, 5 steps): 7 s on 4 vCPUs (Intel Xeon)"}, {"method": "r²SCAN+D4", "program": "our DFT code", "values": {"volume": 17.21, "a": 5.911}, "magnetic_order": "none", "vCPU_hours": 0.034, "longest_run": "Our DFT code, r²SCAN+D4 single point (3 atoms, 1,024 k-points): 6 s on 4 vCPUs (AMD EPYC)"}, {"method": "r²SCAN+rVV10", "program": "our DFT code", "values": {"volume": 17.19, "a": 5.908}, "magnetic_order": "none", "vCPU_hours": 0.044, "longest_run": "Our DFT code, r²SCAN+rVV10 single point (3 atoms, 6×6×6 k-mesh, spin-polarised): 7 s on 4 vCPUs (Intel Xeon)"}, {"method": "r²SCAN, at 300 K with vibrations", "program": "Our DFT code; the learned potential PET-OMAD; the learned potential PET-MAD; the learned potential PET-OMat", "structure_from": "r²SCAN", "calculation": "quasi-harmonic phonons", "notes": ["Learned potentials only chose its wavevectors and screened its stability."], "values": {"volume": 17.46}, "details": {"volume": "and 17.33 without them"}, "vCPU_hours": 2.6, "longest_run": "Our DFT code, r²SCAN single point (12 atoms, 288 k-points): 62 s on 16 vCPUs (Intel Xeon)"}], "functionals with a Hubbard U": [{"method": "PBE+U", "program": "our DFT code", "values": {"volume": 17.53, "a": 5.947}, "magnetic_order": "none", "vCPU_hours": 0.12, "longest_run": "Our DFT code, PBE+U search for the lowest filling of the orbitals (3 atoms, 4×4×4 k-mesh, spin-polarised, light settings): 9 s on 4 vCPUs (Intel Xeon)"}], "hybrid functionals": [{"method": "B3LYP", "program": "our DFT code", "values": {"volume": 17.65, "a": 5.961}, "magnetic_order": "none", "vCPU_hours": 0.49, "longest_run": "Our DFT code, B3LYP single point (3 atoms, 6×6×6 k-mesh, spin-polarised): 30 s on 16 vCPUs (AMD EPYC)"}, {"method": "HSE06", "program": "our DFT code", "values": {"volume": 16.94, "a": 5.88}, "magnetic_order": "none", "vCPU_hours": 0.85, "longest_run": "Our DFT code, HSE06 relaxation (3 atoms, 6×6×6 k-mesh, spin-polarised, 6 steps): 42 s on 16 vCPUs (AMD EPYC)"}, {"method": "HSE06+D3", "program": "our DFT code", "values": {"volume": 16.28, "a": 5.803}, "magnetic_order": "none", "vCPU_hours": 1.2, "longest_run": "Our DFT code, HSE06+D3 single point (3 atoms, 6×6×6 k-mesh, spin-polarised): 1.9 min on 16 vCPUs (AMD EPYC)"}, {"method": "HSEsol", "program": "our DFT code", "values": {"volume": 16.58, "a": 5.838}, "magnetic_order": "none", "vCPU_hours": 0.96, "longest_run": "Our DFT code, HSEsol single point (3 atoms, 6×6×6 k-mesh, spin-polarised): 1.9 min on 16 vCPUs (AMD EPYC)"}, {"method": "PBE0", "program": "our DFT code", "values": {"volume": 16.94, "a": 5.88}, "magnetic_order": "none", "vCPU_hours": 0.91, "longest_run": "Our DFT code, PBE0 relaxation (3 atoms, 6×6×6 k-mesh, spin-polarised, 5 steps): 55 s on 16 vCPUs (Intel Xeon)"}, {"method": "r²SCAN0", "program": "our DFT code", "values": {"volume": 18.15, "a": 6.017}, "magnetic_order": "ferrimagnetic", "vCPU_hours": 1.3, "longest_run": "Our DFT code, r²SCAN0 relaxation (3 atoms, 6×6×6 k-mesh, spin-polarised, 4 steps): 82 s on 16 vCPUs (AMD EPYC)"}, {"method": "r²SCANh", "program": "our DFT code", "values": {"volume": 17.1, "a": 5.899}, "magnetic_order": "none", "vCPU_hours": 0.47, "longest_run": "Our DFT code, r²SCANh single point (3 atoms, 6×6×6 k-mesh, spin-polarised): 35 s on 16 vCPUs (AMD EPYC)"}]}, "without_a_value": [{"methods": ["SCAN in VASP"], "why": "Our set-up doesn't run it."}, {"methods": ["AFQMC on the volume, on r²SCAN in our DFT code"], "why": "Our set-up doesn't run it: It takes no intermetallic compound of Ti, V, Zr or Nb with a metal of groups 8 to 10, since its walk, which has no constraint, lost its mean phase in all nine half-Heusler compounds of those that we tried."}]}